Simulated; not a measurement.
{"formula": "Hf2TiSe4", "space_group": "C2/m", "property": "altermagnetism and spin splitting", "method": {"name": "r²SCAN", "program": "dft", "known_error": "Its classing of a given order agreed with a second analysis for all 137 antiferromagnets in our tests, so it is as sure as the calculated order and structure."}, "notes": ["The values leave out spin–orbit coupling.", "The remaining notes are on the crystal's structure and ground state.", "Without a U, r²SCAN can turn an insulating sulfide or selenide with moments into a metal, as r²SCAN did GaV₄S₈ in our tests, though most such metals had no gap in HSE06 either.", "r²SCAN can give a metal moments that are too large, or that the real one lacks, and can choose the wrong order."], "values": {"is_altermagnet": false, "largest_spin_moment_within_a_sphere_μB": 1.14}, "structure": {"cell": {"a": 14.295, "b": 3.639, "c": 6.483, "beta": 116.48}, "sites": [["Hf", "4i", 0.2534, 0, 0.2751], ["Ti", "2a", 0, 0, 0], ["Se", "4i", 0.1152, 0, 0.4469], ["Se", "4i", 0.3727, 0, 0.0392]], "relaxed_in": "r²SCAN", "starting_structure": "a calculated one from the Alexandria database"}, "ground_state": {"method": "r²SCAN", "program": "dft", "energy_above_hull_meV_per_atom": 24, "magnetic_order": "antiferromagnetic"}, "notes_on_the_results": {"notes": ["In the calculated order, spins are parallel out to 3.64 Å, and opposed in all of the Ti–Ti pairs at 6.48 Å and in none at 7.28 Å. The real crystal's pattern can be another.", "It isn't an altermagnet, since a translation takes one spin's atoms to the other's, which makes the two spins' bands the same at every k-point. None of the orders that were searched is one."]}}